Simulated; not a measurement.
{"formula": "Ni6Sn2B", "space_group": "Fm-3m", "property": "optical response and colour of a metal", "method": {"name": "r²SCAN", "program": "dft", "known_error": "In our tests on 21 metals, its reflectance near 633 nm missed the measured one by 4 percentage points in the median, but by 19 to 28 in copper, TiN and AuAl₂, and in an earlier test by 38 in VN."}, "notes": ["The spectrum is that of independent particles, without local fields or spin–orbit coupling. The free electrons' damping isn't calculated, but taken as 0.1 eV. The transitions between bands are smeared by 0.1 eV, and their lifetimes, which would smooth peaks and dips, are left out.", "A reflectance is a flat surface's at normal incidence, and the colour is that of its mirror reflection in daylight. They and ε are means over polarisations. The film is free-standing and has that mean ε, and the sunlight is AM1.5G. The sphere is far smaller than the wavelength, and a value for a range is a mean over photon energy.", "The lowest plasmon is taken as the first energy at which ε₁ rises through zero with an ε₂ under 2, or under 5 if that zero is sharp. The strongest peak of energy loss can lie far higher. Over 8 eV ε₁ often grazes zero, so the plasmon can be many eV wide, and another zero could have counted. Its energy hasn't been tested against measurement."], "caution": "The crystal's structure or ground state is in some doubt; see the notes after the results.", "values": {"unscreened_plasma_energy_of_free_electrons_eV": 4.97, "lowest_plasmon_eV": 16.89, "interband_onset_eV": null, "reflectance_percent": {"450 nm": 36, "550 nm": 46, "633 nm": 54, "650 nm": 56}, "permittivity_at_633_nm": {"ε1": -4.4, "ε2": 12}, "interband_ε2": {"0.5 eV": 13, "0.75 eV": 14, "1 eV": 20, "1.25 eV": 22, "1.5 eV": 22, "2 eV": 12, "3 eV": 7.7, "5 eV": 12}, "plasmonic_quality_−ε1/ε2_at_633_nm": 0.36, "colour_CIELAB": {"L*": 75, "a*": 0, "b*": 11, "C*": 11}, "sunlight_absorbed_by_an_opaque_piece_percent": 43, "daylight_through_a_10_nm_film_percent": 37, "absorption_of_a_small_sphere_in_water_um2_per_um3": {"400 to 700 nm": 23, "700 to 1350 nm": 6.4}, "mean_interband_ε2_from_800_to_2500_nm": 18}, "structure": {"cell": {"a": 7.55}, "sites": [["Ni", "24e", 0.2569, 0, 0], ["Sn", "8c", 0.25, 0.25, 0.25], ["B", "4a", 0, 0, 0]], "relaxed_in": "r²SCAN", "starting_structure": "a calculated one from the Alexandria database"}, "ground_state": {"method": "r²SCAN", "program": "dft", "energy_above_hull_meV_per_atom": 50, "magnetic_order": "none"}, "notes_on_the_results": {"notes": ["The mean ε₁ first rises through zero at 2.64 eV, but with an ε₂ of 8.1 that is too damped to count as a plasmon. The lowest zero that is sharp, or has little loss, is the plasmon at 16.89 eV.", "Up to 8 eV, the mean ε₂ of the transitions between bands has local peaks of 23 at 1.4 eV and 16 at 5.8 eV. It is already over 1 at 0.3 eV, the lowest energy that is looked at, so no onset is given. A clear window, in which it stays under 1 just above the plasmon, is looked for only where the plasmon lies under 5 eV.", "Between 0.5 and 5 eV, a small sphere of it in water absorbs with its most prominent peak at 2.60 eV, where its cross-section for each volume is 30 μm² per μm³ and ε is −0.68 + 8.4i. The sphere's plasmon needs ε₁ near −3.5 and a small ε₂.", "The remaining notes are on the crystal's structure and ground state.", "Learned potentials relaxed some other structures of this formula and put them higher, and DFT didn't calculate them, so one may still be lower."]}, "run_times": {"this_property": ["r²SCAN single point with independent-particle optics (9 atoms, 8×8×8 k-mesh, 66 empty bands, k·p interpolation between the k-points): 4.6 min on 4 vCPUs (AMD EPYC)."]}}